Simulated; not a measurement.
{"formula": "PdSi3P2", "space_group": "P1", "property": "Pockels effect", "method": {"name": "r²SCAN perturbation theory for χ⁽²⁾, the Raman tensors, the Born charges and the vibrations at Γ, in a clamped cell at 0 K and at low optical frequency", "program": "The DFT code, with our own scripts for combining those by Veithen, Gonze and Ghosez's formula", "known_error": "The error of these figures isn't known, since our tests against measurement counted no such run."}, "caution": "Some of these results are doubtful; see the notes after them.", "values": {"largest_r_pm_per_V": null, "largest_n3r_pm_per_V": null, "largest_n3r_over_the_permittivity_along_the_field_pm_per_V": null}, "structure": {"cell": {"a": 4.85, "b": 5.545, "c": 8.098, "alpha": 91.87, "beta": 93.23, "gamma": 108.1}, "sites": [["Pd", "1a", 0, 0, 0], ["Pd", "1a", 0.1436, 0.2787, 0.4409], ["Si", "1a", 0.2051, 0.736, 0.8371], ["Si", "1a", 0.32, 0.0296, 0.2464], ["Si", "1a", 0.4994, 0.3067, 0.6749], ["Si", "1a", 0.7111, 0.6155, 0.111], ["Si", "1a", 0.8085, 0.2443, 0.1962], ["Si", "1a", 0.8124, 0.8882, 0.5132], ["P", "1a", 0.3404, 0.4058, 0.921], ["P", "1a", 0.4399, 0.6766, 0.3257], ["P", "1a", 0.6425, 0.9798, 0.7578], ["P", "1a", 0.9401, 0.5543, 0.6038]], "relaxed_in": "r²SCAN", "starting_structure": "a calculated one from the Alexandria database"}, "ground_state": {"method": "r²SCAN", "program": "dft", "energy_above_hull_meV_per_atom": 7, "magnetic_order": "none"}, "notes_on_the_results": {"notes": ["This run failed a check, so its figures are only in these notes, as calculated, and aren't given as values. In r²SCAN the gap is only 0.11 eV, under our limit of 0.3 eV, below which a response of third order may be far off.", "The electrons' response keeps r²SCAN's own gap, which is about 0.3 eV on its k-mesh, though a mesh can miss the band edges. The cell is clamped, as above its acoustic resonances, so the part that a piezoelectric strain adds is left out.", "r in pm/V, with its electrons' and its ions' parts in brackets, and x along a and y in the plane of a and b: r₁₂ = +2.82 (+2.67, +0.15), r₆₁ = +2.41 (+2.43, −0.02), r₂₁ = +1.74 (+1.71, +0.03), r₂₂ = +1.58 (+1.28, +0.30), r₆₂ = +1.58 (+1.66, −0.08), r₅₂ = −1.57 (−1.50, −0.07), and the other independent entries are smaller.", "The largest coefficient for any polarisation of the light and direction of the field is 6.13 pm/V, for light polarised at θ = 69° from z and φ = −131° from x, and a field at θ = 71° from z and φ = −128° from x. The clamped permittivity along that field is 21.1.", "Of that coefficient, taken as positive, the electrons give +6.06 pm/V and the ions +0.07. The ions' largest part comes from the vibration at 222 cm⁻¹ (−0.29 pm/V, with its kinetic energy 60% on Si, 20% on P and 20% on Pd).", "The electrons' refractive index n at low frequency is 4.328 for light polarised at θ = 75° from z and φ = −142° from x; 4.547 at θ = 46° from z and φ = −37° from x; 4.715 at θ = 48° from z and φ = 114° from x (x lies along a, and z is normal to a and b). A field E changes the refractive index n by −n³rE/2.", "The product n³r reaches 501 pm/V, for about the same light and field as r.", "The ratio of n³r to the clamped permittivity along the field reaches 23.7 pm/V, for about the same light and field as r.", "The remaining notes are on the crystal's structure and ground state.", "In r²SCAN, a gap as narrow as this crystal's is often half the real one, or less."]}, "run_times": {"this_property": ["r²SCAN DFPT Raman tensors and χ⁽²⁾ with their ground state (12 atoms, 60 k-points, 360-point k-mesh for the density and further k-points of its own for the field's response): 27 min on 16 vCPUs (AMD EPYC).", "r²SCAN DFPT Γ-point phonons, permittivity and Born charges with their ground state (12 atoms, 192 k-points, further k-points of its own for the field's response): 3.1 min on 16 vCPUs (AMD EPYC).", "Together these used 7.9 vCPU-hours."]}}